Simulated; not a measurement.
{"formula": "NaBa2Cu3O6", "space_group": "Fmmm", "property": "effective masses", "method": {"name": "r²SCAN without spin–orbit coupling or phonons, as the bare bands' conductivity masses, averaged over each edge's carriers at 300 K", "program": "The DFT code and BoltzTraP2 26.3.1", "known_error": "We have no test on magnets or on bands as narrow as its holes', whose masses depend strongly on the functional, and whose real carriers often hop as small polarons."}, "notes": ["A carrier's mass is the harmonic mean over directions.", "The distance to the next band is the least at one k-point, among the states within 0.1 eV of the edge.", "The moments are held in their order, which a real crystal may have lost at 300 K. Another order, even of nearly the same energy, can halve or double a heavy mass.", "Values are capped at 50 mₑ. A heavier mass is only rough, and the interpolation's noise can make it far too light.", "The remaining notes are on the crystal's structure and ground state.", "r²SCAN can choose the wrong magnetic order, or give one to a crystal that really has none."], "caution": "Some of these results are doubtful; see the notes after them.", "values": {"electron_mass_mₑ": 1.6, "electron_masses_by_direction_mₑ": {"along c": 0.83, "along b": 1.4, "along a": "over 50"}, "electron_density_of_states_mass_mₑ": 3.3, "effective_density_of_conduction_states_at_300_K_per_cm3": 1.5e+20, "distance_to_the_next_conduction_band_of_its_spin_eV": 0.11, "hole_mass_mₑ": 33, "hole_masses_by_direction_mₑ": {"along b": 13, "along a": "over 50", "along c": "over 50"}, "hole_density_of_states_mass_mₑ": 18, "effective_density_of_valence_states_at_300_K_per_cm3": 2e+21, "distance_to_the_next_valence_band_of_its_spin_eV": 0.0}, "structure": {"cell": {"a": 8.404, "b": 11.4, "c": 14.388}, "sites": [["Na", "8i", 0, 0, 0.1696], ["Ba", "8f", 0.25, 0.25, 0.25], ["Ba", "8h", 0, 0.2684, 0], ["Cu", "8g", 0.1906, 0, 0], ["Cu", "16n", 0.1514, 0, 0.3513], ["O", "16m", 0, 0.1166, 0.311], ["O", "32p", 0.2016, 0.1111, 0.0921]], "relaxed_in": "r²SCAN", "starting_structure": "a measured one from the Crystallography Open Database"}, "ground_state": {"method": "r²SCAN", "program": "dft", "energy_above_hull_meV_per_atom": 0, "magnetic_order": "antiferromagnetic"}, "notes_on_the_results": {"notes": ["Electrons: 0.83 mₑ along c, 1.41 along b and 95 along a, with a harmonic mean of 1.55. Their density-of-states mass, with all bands and valleys, is 3.31 mₑ. At the edge's own wavevector, the next band of its spin lies 0.24 eV higher. Among the states within 0.1 eV of the edge, that vertical distance falls to about 0.11 eV.", "Holes: 13.0 mₑ along b, 91 along a and 490 along c, with a harmonic mean of 33.3. Their density-of-states mass, with all bands and valleys, is 18.2 mₑ. At the edge's own wavevector, the next band of its spin lies 0.08 eV lower. Among the states within 0.1 eV of the edge, that vertical distance falls to zero.", "The gap of these bands, 0.48 eV, is well under HSE06's, 2.04, but HSE06 can overstate the gaps of such compounds, so either may be the nearer.", "The real crystal may be a metal, without these band edges.", "The magnetic cell is twice as large as the crystal's primitive cell. That folds the bands, so the next band can be the same one, brought from another wavevector.", "The remaining notes are on the crystal's structure and ground state.", "Without a U, the gap in r²SCAN of a compound with moments on an open d shell can be several times too narrow."]}, "run_times": {"this_property": ["r²SCAN single point with band energies, 10 runs (48 atoms, 64 k-points, spin-polarised): from 51 s (bands at 1 k-point) to 4.6 min (bands at 160 k-points) on 16 vCPUs, summing to 28 min.", "BoltzTraP2, band interpolation and Boltzmann transport (48 atoms, 16 bands, 422 irreducible k-points): 10 s on 4 vCPUs (AMD EPYC).", "Together these used 7.5 vCPU-hours."]}}